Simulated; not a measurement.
{"formula": "TaMo3", "space_group": "Cmmm", "property": "plasma frequency and Fermi velocity", "method": {"name": "r²SCAN", "program": "The DFT code and BoltzTraP2 26.3.1", "known_error": "In our tests on 28 metals, its plasma frequencies missed the measured ones by 13% in the median and were mostly too high, most of all in the magnets Fe and FeSn, at 1.7 and 2.6 times the measured."}, "notes": ["BoltzTraP2 interpolated the bands from 13492 irreducible k-points. The sums over the Fermi surface are at 300 K, without spin–orbit coupling. The plasma frequency is Drude's, unscreened. All electrons are taken to have one mean free path λ, which isn't calculated. Correlations that make electrons heavier are left out."], "structure": {"cell": {"a": 6.369, "b": 12.732, "c": 3.184}, "sites": [["Ta", "4i", 0, 0.125, 0], ["Mo", "4f", 0.25, 0.25, 0.5], ["Mo", "4h", 0.2565, 0, 0.5], ["Mo", "4i", 0, 0.375, 0]], "relaxed_in": "r²SCAN", "starting_structure": "a calculated one from the Alexandria database"}, "values": {"plasma_frequency_eV": 7.21, "rms_fermi_velocity_1e5_m_per_s": 8.33, "resistivity_times_mean_free_path_1e-16_ohm_m2": 8.26, "lowest_plasma_frequency_eV": 7.0, "highest_plasma_frequency_eV": 7.33, "resistivity_times_mean_free_path_along_best_axis_1e-16_ohm_m2": 7.98, "resistivity_times_mean_free_path_along_worst_axis_1e-16_ohm_m2": 8.61}, "ground_state": {"method": "r²SCAN", "program": "dft", "energy_above_hull_meV_per_atom": 11, "magnetic_order": "none"}, "notes_on_the_results": {"notes": ["The plasma frequency is 7.33 eV along a, 7.31 along c and 7.00 along b, with a root mean square of 7.21. On their own k-mesh, these sums have 0.46 states per eV and atom at the Fermi level.", "The resistivity times λ is 7.98 × 10⁻¹⁶ Ω m² along a, 8.22 along c and 8.61 along b, with a harmonic mean of 8.26.", "The remaining notes are on the crystal's structure and ground state.", "Another structure of this formula, one from Alexandria in space group Imma, lies 9 meV per atom below the crystal."]}, "run_times": {"this_property": ["r²SCAN single point with band energies (8 atoms, 324 k-points, bands at 106 k-points): 18 s on 4 vCPUs (Intel Xeon).", "r²SCAN single point with band energies, 22 runs (8 atoms, 324 k-points): from 9 s (bands at 1,223 k-points) to 42 s (bands at 1,499 k-points) on 16 vCPUs, summing to 7.8 min.", "BoltzTraP2, band interpolation and Boltzmann transport, 4 runs (8 atoms): from 14 s (10 bands, 106 irreducible k-points) to 37 s (10 bands, 1,833 irreducible k-points) on 4 vCPUs (AMD EPYC), summing to 88 s.", "BoltzTraP2, band interpolation and Boltzmann transport, 2 runs (8 atoms, 10 bands): 85 s (4,890 irreducible k-points) and 12 min (13,492 irreducible k-points) on 32 vCPUs (Intel Xeon).", "Together these used 9.3 vCPU-hours."]}}